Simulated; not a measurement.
{"formula": "Ti4C2SeS", "space_group": "P-6m2", "property": "orbital make-up of the electronic states", "method": {"name": "r²SCAN, with Löwdin's projections of the states", "program": "our DFT code", "known_error": "In our tests on 61 crystals, our DFT code and VASP agreed within 0.05 eV on a centre and 1 point on a share nine times in ten, but another choice of orbitals often changes a share by 10 to 60% of itself, and typically moves a centre by 0.1 eV, or by 0.3 for an early metal's d and 0.7 for a metal's p."}, "notes": ["Our DFT code projects the states on free atoms' orbitals, made orthogonal by Löwdin's method, and our own script averages over energy, so counts and shares are approximate.", "A shell's centre is the mean energy of the middle 80% of its filled states, over all its element's atoms, and its marks are the means around their 10% and 90% points. Its count includes its share of the bonds, so a formally empty shell has one too.", "Energies are from the Fermi level, and states are counted down to −17 eV. A shell may have gaps between its marks, so its centre is a mean and needn't be a level. Weight in a distant band can pull a mark far out, and the centre too.", "Densities of states are of both spins, and are converged to about 5%, except beside narrow peaks and in dips. Those at the Fermi level are averaged over about 0.1 eV, so beside a steep edge they take in its tail.", "The rest of the states lies in shells that aren't named, such as most elements' outer s, or in no orbital, as between the atoms. Most metals' empty p shells aren't projected on, so their neighbours' counts and shares take in part of that weight.", "These states are calculated without spin–orbit coupling, which would split Se 4p."], "structure": {"cell": {"a": 3.233, "c": 11.431}, "sites": [["Ti", "2g", 0, 0, 0.3522], ["Ti", "2h", "1/3", "2/3", 0.1601], ["C", "2i", "2/3", "1/3", 0.2556], ["Se", "1a", 0, 0, 0], ["S", "1d", "1/3", "2/3", 0.5]], "relaxed_in": "r²SCAN", "starting_structure": "a calculated one from the Open Quantum Materials Database"}, "values": {"filled_shells": {"Ti 3d": {"electrons_per_atom": 2.8, "centre_eV": -3.09, "lower_mark_eV": -8.0, "upper_mark_eV": -0.5}, "C 2p": {"electrons_per_atom": 3.4, "centre_eV": -3.63, "lower_mark_eV": -5.3, "upper_mark_eV": -2.8}, "Se 4p": {"electrons_per_atom": 4.6, "centre_eV": -4.77, "lower_mark_eV": -6.8, "upper_mark_eV": -2.2}, "S 3p": {"electrons_per_atom": 4.7, "centre_eV": -5.09, "lower_mark_eV": -6.9, "upper_mark_eV": -2.9}}, "states_at_the_fermi_level_per_eV_per_atom": 0.25, "mean_states_per_eV_per_atom_in_ranges_from_the_fermi_level": {"−1.5 to 0 eV": 0.33, "−0.3 to 0 eV": 0.22, "0 to 0.3 eV": 0.34, "0 to 1.5 eV": 0.56}, "shares_at_the_fermi_level_percent": {"Ti 3d": 92, "C 2p": 2, "Se 4p": 2, "S 3p": 1, "the rest": 3}, "states_at_the_fermi_level_per_eV_per_atom_of_its_element": {"Ti 3d": 0.46, "C 2p": 0.023, "Se 4p": 0.032, "S 3p": 0.024}}, "ground_state": {"method": "r²SCAN", "program": "our DFT code", "energy_above_hull_meV_per_atom": 3, "magnetic_order": "none"}, "notes_on_the_results": {"notes": ["Within 1.5 eV of the Fermi level the density of states, per eV and atom and averaged over about 0.1 eV, is highest (1.07) at the upper end of that range. Within 1.5 eV of the Fermi level it is lowest (0.21) at the lower end of that range."]}, "run_times": {"this_property": ["Our DFT code, r²SCAN single point with density of states (8 atoms, 507 k-points, 3,174-point k-mesh for the density of states): 44 s on 4 vCPUs (AMD EPYC)."]}}